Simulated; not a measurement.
{"formula": "Ga2PuBr5", "space_group": "Fmmm", "property": "magnetic ground state among collinear orders", "method": {"name": "r²SCAN+rVV10", "program": "dft", "known_error": "On compounds of Ce, Yb and the actinides in our tests, it told rightly whether a magnet has a net moment or is an antiferromagnet in 29 of 41, and gave moments to 30 of 43 that have no magnetic order."}, "notes": ["The moments are spins alone, and a site's is that within a sphere whose radius is about 0.4 of its atom's shortest bond.", "The values with spin–orbit coupling rest on a further run, with no atom moved and the spins started along c. All the others leave it out. A small change in an actinide's spin doesn't show that the coupling matters little.", "A partly filled 5f shell has several states in r²SCAN, and a calculation can end in one that is up to 0.1 eV per atom above the lowest, with another gap and another ranking of the magnetic orders. In our tests, r²SCAN's volumes for metals with moments on plutonium ran from 6% too small to 10% too large.", "The moments on plutonium are the spins alone, without the orbital moment, which opposes the spin and is usually as large or larger. The real moments on plutonium, and their order, may be quite different, and in many such metals they vanish. With five 5f electrons plutonium's real moment is about 1 μB at most, and with six it is zero, so a larger spin here doesn't mean a larger real moment.", "DFT can miss strong correlation in the 5f bands of plutonium, so the real states at the Fermi level may be quite different.", "Without a U, r²SCAN+rVV10 can turn an insulating oxide or halide with moments into a metal.", "r²SCAN+rVV10 can give a metal moments that are too large, or that the real one lacks, and can choose the wrong order."], "caution": "Some of these results are doubtful; see the notes after them.", "values": {"magnetic_order": "antiferromagnetic", "kind_of_order_is_decided_in_this_method": true, "net_moment_μB_per_formula_unit": 0.0, "site_moments_μB": {"Pu": [4.76, -4.76]}, "with_spin_orbit": {"sizes_of_spin_moments_μB": {"Pu": 4.59}}, "without_it_on_the_same_k_points": {"sizes_of_spin_moments_μB": {"Pu": 4.76}}, "list_of_orders": [{"order": "the ground state's order (spins opposed in all of the Pu–Pu pairs at 5.57 Å, half at 6.88 Å and half at 8.76 Å)", "energy_meV_per_magnetic_atom": -4.3}, {"order": "spins opposed in none of the Pu–Pu pairs at 5.57 Å, all at 6.88 Å and none at 8.76 Å", "energy_meV_per_magnetic_atom": 0.0}, {"order": "parallel spins", "energy_meV_per_magnetic_atom": 0}, {"order": "spins opposed in none of the Pu–Pu pairs at 5.57 Å, all at 6.88 Å and all at 8.76 Å", "energy_meV_per_magnetic_atom": 2.7}]}, "structure": {"cell": {"a": 5.572, "b": 12.585, "c": 16.601}, "sites": [["Ga", "8i", 0, 0, 0.2343], ["Pu", "4a", 0, 0, 0], ["Br", "4b", 0, 0, 0.5], ["Br", "16m", 0, 0.151, 0.1296]], "relaxed_in": "r²SCAN+rVV10", "starting_structure": "a calculated one from the Alexandria database"}, "ground_state": {"method": "r²SCAN+rVV10", "program": "dft", "energy_above_hull_meV_per_atom": 135}, "notes_on_the_results": {"notes": ["By their coarse meshes of k-points, the list's energies can be several meV off.", "Spins are opposed in all of the Pu–Pu pairs at 5.57 Å and in half at 6.88 Å. The spins form alternating (111) layers, 4.9 Å apart. The pairs that Br bridges at over 140° are Pu–Br–Pu at 5.57 Å (180°), all opposed.", "This is the lowest state found from nine collinear starts. The list's distances and energies, per Pu, are from rougher runs with fewer k-points, on the structure relaxed from parallel spins. With the two compared states relaxed and with the full k-points, this state lies 7.1 meV per Pu below parallel spins. The list leaves out further states, from +2.7 up.", "Spin–orbit coupling takes the ground state's density of states at the Fermi level from 0.02 to 0.54 per eV per atom. So large a change may come from a sharp peak, and is then unreliable."]}}